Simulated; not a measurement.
{"formula": "BaCuTeO6", "space_group": "P312", "property": "band gap", "method": {"name": "HSE06, without phonons or spin–orbit coupling, but for the values that name the coupling", "program": "dft", "known_error": "In our tests on nine magnetic oxides of copper, HSE06's gap was always wider than the measured one, by 1.4 eV on average."}, "notes": ["Whether the gap is direct is judged in the zone of the magnetic cell, which is twice as large as the crystal's primitive cell and folds its bands.", "HSE06 can hold up moments and open a false gap in a compound of more than divalent copper that is really a metal.", "That is with the moments along c, and is only an estimate, since a magnet's band edges may be other states in the two methods.", "The remaining notes are on the crystal's structure and ground state.", "r²SCAN can choose the wrong magnetic order, or give one to a crystal that really has none."], "caution": "The crystal's structure or ground state is in some doubt; see the notes after the results.", "structure": {"cell": {"a": 5.13, "c": 5.817}, "sites": [["Ba", "1a", 0, 0, 0], ["Cu", "1d", "1/3", "2/3", 0.5], ["Te", "1f", "2/3", "1/3", 0.5], ["O", "6l", 0.386, 0.0019, 0.688]], "relaxed_in": "r²SCAN", "starting_structure": "a calculated one from the Alexandria database"}, "values": {"band_gap_eV": 1.62, "gap_type": "indirect", "least_direct_gap_eV": 1.74, "band_gap_with_spin_orbit_eV": 1.61, "sizes_of_the_largest_moments_within_atomic_spheres_μB": {"Cu": 0.5, "O": 0.22}}, "ground_state": {"method": "r²SCAN", "program": "dft", "energy_above_hull_meV_per_atom": 67, "band_gap_eV": 0.46, "band_gap_with_spin_orbit_eV": 0.45, "magnetic_order": "antiferromagnetic"}, "notes_on_the_results": {"notes": ["The gap with spin–orbit coupling is HSE06's, less the 0.01 eV that the coupling takes from the gap in r²SCAN on this structure.", "The remaining notes are on the crystal's structure and ground state.", "A distortion to a lower symmetry strains the crystal by up to 2.1% and shifts atoms by up to 0.09 Å, which is averaged out in the structure that is given."]}, "run_times": {"this_property": ["HSE06 single point with band energies (18 atoms, 24 k-points, bands at 7 k-points, spin-polarised): 67 s on 16 vCPUs (AMD EPYC)."]}}